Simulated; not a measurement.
{"series": "Selective deposition: a molecule's loss from a layer of C₆H₆ [benzene] on each surface, by H₂ [hydrogen]", "what_changes": "the surface", "about": "These values are gathered from the members' own records, and the series may have further members that aren't given here. A pair of members is compared in the methods that have both. The methods disagree on it if two put it in opposite orders, each by more than any stated margin, and it's otherwise too close to tell if one is within that margin. Signs are counted likewise. A percentage is null where the mean size is within the margin. Agreement between methods doesn't show that they're right.", "quantities": [{"quantity": "the energy of the fastest reaction's top, from the reactants, in eV", "methods_and_checks": ["Each member is the first loss from one small, full layer, of a molecule from its better-held half (or of the nearest pairs, for a disulfide). A molecule's going back as it came is left out of the losses by heat. Which sorts were searched depends on what lies near those molecules, such as a proton of the face's, so a difference between members may be their packings' doing. A lower path, or another reaction altogether, may exist. Plane-wave PAW DFT on slabs in the DFT code. Learned potentials proposed the structures, r²SCAN+rVV10 converged them, and any other method is a single point on those. Energies have no zero-point terms. The fastest of the searched reactions is taken for each member, by transition-state theory at 250 °C and 10 Pa, so its sort can change along the series. No rate can exceed the gas's collisions with a site. A star marks what is bound to the surface, and an amorphous face is one small patch, whose sites may not be typical. A product can fall back until its by-product leaves, or until a further step uses it up, which is assumed to take a second. An H atom that splits off an arriving molecule on a metal is assumed not to return. This method's transition states missed our check against measurements: r²SCAN+rVV10 put 18 of 19, mostly of small molecules on silicon and metals, lower against the gas than experiments do, and was off by 0.38 eV on average (76% of their mean size, or 3.7 decades in a rate at 250 °C), and rev-vdW-DF2 by 0.30 eV (59%). A second check judged r²SCAN+rVV10's mean errors by pass marks that we fixed beforehand. Its measurements are mostly of small molecules, and its desorptions mostly of weakly bound ones, near 200 K. The 55 free-energy barriers to desorption from metals were 22% off, mostly too high, which passes, but is no better than guessing one value for all (rev-vdW-DF2 was 30% off, mostly too low, and misses). Without Au and Ag r²SCAN+rVV10's error is 32%, which would miss. The 31 on bare oxides and graphite were 18% off, which passes (rev-vdW-DF2 was 29% off, and misses). The 20 prefactors of desorption were 1.5 decades off, mostly too high, which only just passes, but is no better than guessing one value for all. The 16 free-energy barriers to a first reaction on metals were 26% off, mostly too low, which misses (rev-vdW-DF2 was 26% off, mostly too low, and misses). The 14 free-energy barriers to a layer's decomposition on metals were 51% off, mostly too high, which misses, and is no better than guessing one value for all (rev-vdW-DF2 was 50% off, and misses). The worst was four times too high, in a perfect layer that left its fragments no free site, and 3 more layers gave no value. The 10 chances that a precursor reacts at a collision were 4.2 decades off, too high in 8, which misses, and is no better than guessing one value for all (rev-vdW-DF2 was 4.0 decades off, too high in 8, and misses). About half of those references are our estimates from the dose that saturates a face, whereas the calculation is for its best site. The 12 chances that H₂ or CH₄ reacts at a collision with a metal were 1.6 decades off, too high in 12, which passes (rev-vdW-DF2 was 1.0 decades off, too high in 10, and passes). The 43 full layers' densities were 27% off, which misses. On metals the outcome was right for 42 of 43 molecules that react on heating, and 18 of 27 that leave whole, which misses. Another 5 of its slowest cases hadn't ended. No rate was checked for a precursor of Mo, Ru or Hf, on a native oxide, or for any precursor on a layer. These are calculated steps on ideal slabs, and no forecast of whether or where a film grows, even where the methods agree. A rule that we built on such steps called 22 of 50 published cases of selective deposition rightly (44%), where always saying “no selectivity” gets 25."], "members": [{"member": "bare W(110)", "note": "C₆H₅* + H₂ → C₆H₆ + H*. Its saddle is very loose, or another motion's. In r²SCAN+rVV10 its products lie 0.90 eV above that top, which can matter more to its rate. Its cell is the wider one. The layer is crowded, in that its weakest molecule gains 0.5 eV less than a lone one in r²SCAN+rVV10. Any one molecule's loss can relieve that, so a fast loss may only thin the layer.", "r²SCAN+rVV10": 0.43, "rev-vdW-DF2": 0.47, "optB88-vdW": 0.48}]}, {"quantity": "the fastest reaction's barrier from the bound molecule, in eV", "methods_and_checks": ["Each member is the first loss from one small, full layer, of a molecule from its better-held half (or of the nearest pairs, for a disulfide). A molecule's going back as it came is left out of the losses by heat. Which sorts were searched depends on what lies near those molecules, such as a proton of the face's, so a difference between members may be their packings' doing. A lower path, or another reaction altogether, may exist. Plane-wave PAW DFT on slabs in the DFT code. Learned potentials proposed the structures, r²SCAN+rVV10 converged them, and any other method is a single point on those. Energies have no zero-point terms. The fastest of the searched reactions is taken for each member, by transition-state theory at 250 °C and 10 Pa, so its sort can change along the series. No rate can exceed the gas's collisions with a site. A star marks what is bound to the surface, and an amorphous face is one small patch, whose sites may not be typical. A product can fall back until its by-product leaves, or until a further step uses it up, which is assumed to take a second. An H atom that splits off an arriving molecule on a metal is assumed not to return. This method's transition states missed our check against measurements: r²SCAN+rVV10 put 18 of 19, mostly of small molecules on silicon and metals, lower against the gas than experiments do, and was off by 0.38 eV on average (76% of their mean size, or 3.7 decades in a rate at 250 °C), and rev-vdW-DF2 by 0.30 eV (59%). A second check judged r²SCAN+rVV10's mean errors by pass marks that we fixed beforehand. Its measurements are mostly of small molecules, and its desorptions mostly of weakly bound ones, near 200 K. The 55 free-energy barriers to desorption from metals were 22% off, mostly too high, which passes, but is no better than guessing one value for all (rev-vdW-DF2 was 30% off, mostly too low, and misses). Without Au and Ag r²SCAN+rVV10's error is 32%, which would miss. The 31 on bare oxides and graphite were 18% off, which passes (rev-vdW-DF2 was 29% off, and misses). The 20 prefactors of desorption were 1.5 decades off, mostly too high, which only just passes, but is no better than guessing one value for all. The 16 free-energy barriers to a first reaction on metals were 26% off, mostly too low, which misses (rev-vdW-DF2 was 26% off, mostly too low, and misses). The 14 free-energy barriers to a layer's decomposition on metals were 51% off, mostly too high, which misses, and is no better than guessing one value for all (rev-vdW-DF2 was 50% off, and misses). The worst was four times too high, in a perfect layer that left its fragments no free site, and 3 more layers gave no value. The 10 chances that a precursor reacts at a collision were 4.2 decades off, too high in 8, which misses, and is no better than guessing one value for all (rev-vdW-DF2 was 4.0 decades off, too high in 8, and misses). About half of those references are our estimates from the dose that saturates a face, whereas the calculation is for its best site. The 12 chances that H₂ or CH₄ reacts at a collision with a metal were 1.6 decades off, too high in 12, which passes (rev-vdW-DF2 was 1.0 decades off, too high in 10, and passes). The 43 full layers' densities were 27% off, which misses. On metals the outcome was right for 42 of 43 molecules that react on heating, and 18 of 27 that leave whole, which misses. Another 5 of its slowest cases hadn't ended. No rate was checked for a precursor of Mo, Ru or Hf, on a native oxide, or for any precursor on a layer. These are calculated steps on ideal slabs, and no forecast of whether or where a film grows, even where the methods agree. A rule that we built on such steps called 22 of 50 published cases of selective deposition rightly (44%), where always saying “no selectivity” gets 25."], "members": [{"member": "bare W(110)", "note": "C₆H₅* + H₂ → C₆H₆ + H*. Its saddle is very loose, or another motion's. In r²SCAN+rVV10 its products lie 0.90 eV above that top, which can matter more to its rate. Its cell is the wider one. The layer is crowded, in that its weakest molecule gains 0.5 eV less than a lone one in r²SCAN+rVV10. Any one molecule's loss can relieve that, so a fast loss may only thin the layer.", "r²SCAN+rVV10": 0.51, "rev-vdW-DF2": 0.55, "optB88-vdW": 0.57}]}, {"quantity": "the fastest reaction's effective free-energy barrier G at 250 °C and 10 Pa, in eV, such that its rate for a site is (kT/h) exp(−G/kT)", "methods_and_checks": ["Each member is the first loss from one small, full layer, of a molecule from its better-held half (or of the nearest pairs, for a disulfide). A molecule's going back as it came is left out of the losses by heat. Which sorts were searched depends on what lies near those molecules, such as a proton of the face's, so a difference between members may be their packings' doing. A lower path, or another reaction altogether, may exist. Plane-wave PAW DFT on slabs in the DFT code. Learned potentials proposed the structures, r²SCAN+rVV10 converged them, and any other method is a single point on those. Energies have no zero-point terms. The fastest of the searched reactions is taken for each member, by transition-state theory at 250 °C and 10 Pa, so its sort can change along the series. No rate can exceed the gas's collisions with a site. A star marks what is bound to the surface, and an amorphous face is one small patch, whose sites may not be typical. A product can fall back until its by-product leaves, or until a further step uses it up, which is assumed to take a second. An H atom that splits off an arriving molecule on a metal is assumed not to return. This method's transition states missed our check against measurements: r²SCAN+rVV10 put 18 of 19, mostly of small molecules on silicon and metals, lower against the gas than experiments do, and was off by 0.38 eV on average (76% of their mean size, or 3.7 decades in a rate at 250 °C), and rev-vdW-DF2 by 0.30 eV (59%). A second check judged r²SCAN+rVV10's mean errors by pass marks that we fixed beforehand. Its measurements are mostly of small molecules, and its desorptions mostly of weakly bound ones, near 200 K. The 55 free-energy barriers to desorption from metals were 22% off, mostly too high, which passes, but is no better than guessing one value for all (rev-vdW-DF2 was 30% off, mostly too low, and misses). Without Au and Ag r²SCAN+rVV10's error is 32%, which would miss. The 31 on bare oxides and graphite were 18% off, which passes (rev-vdW-DF2 was 29% off, and misses). The 20 prefactors of desorption were 1.5 decades off, mostly too high, which only just passes, but is no better than guessing one value for all. The 16 free-energy barriers to a first reaction on metals were 26% off, mostly too low, which misses (rev-vdW-DF2 was 26% off, mostly too low, and misses). The 14 free-energy barriers to a layer's decomposition on metals were 51% off, mostly too high, which misses, and is no better than guessing one value for all (rev-vdW-DF2 was 50% off, and misses). The worst was four times too high, in a perfect layer that left its fragments no free site, and 3 more layers gave no value. The 10 chances that a precursor reacts at a collision were 4.2 decades off, too high in 8, which misses, and is no better than guessing one value for all (rev-vdW-DF2 was 4.0 decades off, too high in 8, and misses). About half of those references are our estimates from the dose that saturates a face, whereas the calculation is for its best site. The 12 chances that H₂ or CH₄ reacts at a collision with a metal were 1.6 decades off, too high in 12, which passes (rev-vdW-DF2 was 1.0 decades off, too high in 10, and passes). The 43 full layers' densities were 27% off, which misses. On metals the outcome was right for 42 of 43 molecules that react on heating, and 18 of 27 that leave whole, which misses. Another 5 of its slowest cases hadn't ended. No rate was checked for a precursor of Mo, Ru or Hf, on a native oxide, or for any precursor on a layer. These are calculated steps on ideal slabs, and no forecast of whether or where a film grows, even where the methods agree. A rule that we built on such steps called 22 of 50 published cases of selective deposition rightly (44%), where always saying “no selectivity” gets 25."], "members": [{"member": "bare W(110)", "note": "C₆H₅* + H₂ → C₆H₆ + H*. Its saddle is very loose, or another motion's. In r²SCAN+rVV10 its products lie 0.90 eV above that top, which can matter more to its rate. In r²SCAN+rVV10 that rate is 10^-8.3 s⁻¹. Its cell is the wider one. The layer is crowded, in that its weakest molecule gains 0.5 eV less than a lone one in r²SCAN+rVV10. Any one molecule's loss can relieve that, so a fast loss may only thin the layer.", "r²SCAN+rVV10": 2.21, "rev-vdW-DF2": 1.97, "optB88-vdW": 1.83}]}]}